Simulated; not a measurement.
{"formula": "SrBiO3", "space_group": "R-3", "property": "band gap", "method": {"name": "HSE06, without phonons or spin–orbit coupling, but for the values that name the coupling", "program": "dft", "known_error": "In our tests on 150 semiconductors to which it gave 1 to 4 eV, HSE06 missed the measured gap by 0.3 eV on average, and was up to about 1 eV too narrow in ionic ones."}, "notes": ["The change that spin–orbit coupling makes to the gap is from HSE06 made self-consistent with it.", "In our tests on 16 gaps under 4 eV, HSE06 with the coupling was 0.2 eV narrower than measured on average, and it can be 1 eV narrower in an ionic crystal.", "Coordinates of k are in the reciprocal axes of the conventional cell."], "values": {"band_gap_eV": 1.32, "gap_type": "indirect", "valence_top_at": "zone-boundary point k = (0, 0.5, 1)", "conduction_bottom_at": "zone-boundary point k = (0.5, 0, 0.5)", "least_direct_gap_eV": 2.09, "least_direct_gap_at": "zone-boundary point k = (0.5, 0, 0.5)", "band_gap_with_spin_orbit_eV": 1.22, "least_direct_gap_with_spin_orbit_eV": 2.02}, "structure": {"cell": {"a": 6.104, "c": 14.571}, "sites": [["Sr", "6c", 0, 0, 0.2382], ["Bi", "3a", 0, 0, 0], ["Bi", "3b", 0, 0, 0.5], ["O", "18f", 0.0258, 0.4198, 0.7513]], "relaxed_in": "r²SCAN", "starting_structure": "a guess, made by putting other elements into another crystal's structure, and relaxing or resizing it with learned potentials"}, "ground_state": {"method": "r²SCAN", "program": "dft", "energy_above_hull_meV_per_atom": 23, "band_gap_eV": 0.86, "band_gap_with_spin_orbit_eV": 0.78, "magnetic_order": "none"}, "notes_on_the_results": {"notes": ["The remaining notes are on the crystal's structure and ground state.", "The crystal lies 23 meV per atom above another structure of this formula, a measured one (COD 1008815) in space group P2_1/c."]}, "run_times": {"this_property": ["HSE06 single point with band energies, 2 runs (10 atoms): 10 s (3×3×3 k-mesh, bands at 3 k-points) and 21 s (98 k-points, bands at 5 k-points) on 16 vCPUs (AMD EPYC).", "HSE06+SOC single point with band energies (10 atoms, 3×3×3 k-mesh, bands at 3 k-points): 56 s on 16 vCPUs (AMD EPYC).", "Together these used 23 vCPU-minutes."]}}